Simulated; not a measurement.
{"formula": "Sr2Mg3Au2", "space_group": "C2/m", "property": "plasma frequency and Fermi velocity", "method": {"name": "r²SCAN", "program": "The DFT code and BoltzTraP2 26.3.1", "known_error": "In our tests on 28 metals, its plasma frequencies missed the measured ones by 13% in the median and were mostly too high, most of all in the magnets Fe and FeSn, at 1.7 and 2.6 times the measured."}, "notes": ["BoltzTraP2 interpolated the bands from 2235 irreducible k-points. The sums over the Fermi surface are at 300 K, without spin–orbit coupling. The plasma frequency is Drude's, unscreened. All electrons are taken to have one mean free path λ, which isn't calculated. Correlations that make electrons heavier are left out."], "values": {"plasma_frequency_eV": 4.23, "rms_fermi_velocity_1e5_m_per_s": 6.4, "resistivity_times_mean_free_path_1e-16_ohm_m2": 19.1, "lowest_plasma_frequency_eV": 3.38, "highest_plasma_frequency_eV": 5.05, "resistivity_times_mean_free_path_along_best_axis_1e-16_ohm_m2": 14.4, "resistivity_times_mean_free_path_along_worst_axis_1e-16_ohm_m2": 26.9}, "structure": {"cell": {"a": 11.467, "b": 4.442, "c": 8.05, "beta": 116.13}, "sites": [["Sr", "4i", 0.3621, 0, 0.2199], ["Mg", "2a", 0, 0, 0], ["Mg", "4i", 0.145, 0, 0.4325], ["Au", "4i", 0.355, 0, 0.7875]], "relaxed_in": "r²SCAN", "starting_structure": "a calculated one from the Alexandria database"}, "ground_state": {"method": "r²SCAN", "program": "dft", "energy_above_hull_meV_per_atom": 16, "magnetic_order": "none"}, "notes_on_the_results": {"notes": ["The plasma frequency is 5.05 eV along b, 4.10 at 10° from the normal to the ab plane and 3.38 at 10° from a, with a root mean square of 4.23. On their own k-mesh, these sums have 0.44 states per eV and atom at the Fermi level.", "The resistivity times λ is 14.4 × 10⁻¹⁶ Ω m² along b, 19.8 at 7° from the normal to the ab plane and 26.9 at 7° from a, with a harmonic mean of 19.1."]}, "run_times": {"this_property": ["r²SCAN single point with band energies, 8 runs (7 atoms, 240 k-points): from 9 s (bands at 313 k-points) to 23 s (bands at 320 k-points) on 16 vCPUs (AMD EPYC), summing to 2.0 min.", "BoltzTraP2, band interpolation and Boltzmann transport, 4 runs (7 atoms, 5 bands): from 7 s (124 irreducible k-points) to 33 s (2,235 irreducible k-points) on 4 vCPUs (AMD EPYC), summing to 58 s.", "Together these used 36 vCPU-minutes."]}}